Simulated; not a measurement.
{"material": "amorphous Si₈₅Mg₁₅ oxynitride with 50% N", "nominal_atomic_percent": {"Mg": 6.05, "N": 29.84, "O": 29.84, "Si": 34.27}, "how_its_cells_were_made": "The learned potential PET-MAD-S 1.6 cooled 6 melts of about 100 atoms (starting temperature 3900 to 4100 K) at 86 to 91 K/ps, with its pressure corrected to DFT's, to 45% of their starting temperature, and then to 300 K in a few ps. VASP, in r²SCAN+rVV10 without spin, then relaxed each glass's atoms and volume at 0 K. Springs kept the hot anions from pairing. So fast a quench leaves more disorder than a real glass has, and the composition may really crystallise or unmix.", "cell": "Number 6 of 6. One cell's values scatter about the glass's.", "atoms_in_the_cell": {"Mg": 6, "N": 30, "O": 31, "Si": 35}, "structure": {"method": "A learned potential's quench, last relaxed in r²SCAN+rVV10 by our DFT code.", "cubic_cell_side_angstrom": 10.531, "positions_angstrom": {"Mg": [[7.1, 3.27, 4.27], [3.38, 7.62, 3.74], [1.15, 1.72, 1.36], [9.61, 1.48, 4.15], [5.43, 1.36, 7.14], [8.25, 10.51, 8.65]], "N": [[6.56, 10.13, 7.53], [8.79, 1.9, 8.11], [6.96, 8.03, 5.68], [1.02, 8.22, 3.19], [7.37, 7.28, 1.31], [4.84, 4.91, 8.96], [3.22, 5.87, 2.24], [9.69, 7.76, 5.17], [2.78, 4.28, 5.02], [4.32, 0.28, 8.89], [0.32, 10.42, 4.93], [2.9, 6.08, 7.3], [5.65, 10.51, 4.79], [10.38, 5.47, 3.65], [1.8, 8.33, 0.56], [5.6, 6.75, 3.43], [5.26, 4.1, 3.94], [8.93, 3.34, 5.37], [4.48, 8.12, 1.46], [7.46, 1.64, 2.95], [3.5, 1.91, 4.62], [6.64, 9.52, 2.42], [4.77, 3.23, 6.77], [2.29, 3.03, 2.41], [5.78, 4.9, 1.23], [8.66, 6.63, 7.52], [8.16, 10.26, 5.0], [2.84, 6.61, 9.85], [2.04, 9.19, 8.32], [5.5, 5.93, 6.56]], "O": [[2.15, 3.95, 8.67], [0.5, 4.94, 6.19], [9.87, 1.63, 2.08], [7.29, 4.19, 7.62], [7.67, 0.52, 0.48], [8.51, 4.82, 1.78], [8.78, 8.46, 9.64], [4.76, 8.11, 8.13], [8.51, 2.78, 0.22], [3.72, 0.03, 6.5], [7.57, 5.57, 9.85], [9.69, 9.24, 1.34], [9.45, 9.26, 7.28], [7.57, 5.79, 5.02], [2.01, 1.41, 7.88], [2.7, 1.74, 10.36], [5.25, 2.59, 10.13], [0.79, 4.78, 1.15], [4.33, 7.73, 5.47], [6.2, 9.32, 10.07], [9.91, 6.81, 1.09], [6.92, 2.05, 6.04], [3.33, 4.21, 0.32], [3.0, 9.76, 4.12], [0.38, 7.27, 8.82], [4.91, 0.56, 1.03], [1.81, 6.8, 5.03], [0.39, 2.31, 9.87], [0.64, 2.83, 4.46], [1.31, 10.45, 2.27], [9.58, 4.35, 8.86]], "Si": [[9.55, 7.9, 8.27], [8.31, 6.99, 5.85], [2.85, 10.52, 7.91], [2.35, 4.48, 1.64], [2.24, 2.94, 4.05], [9.4, 2.81, 9.39], [4.92, 4.16, 10.47], [8.17, 2.72, 6.76], [3.2, 7.23, 0.91], [6.29, 10.23, 0.9], [4.28, 7.08, 6.95], [4.28, 3.43, 5.18], [5.97, 7.92, 2.18], [8.37, 1.69, 1.48], [2.06, 5.45, 5.97], [8.31, 5.26, 8.46], [3.13, 5.29, 8.83], [6.04, 6.7, 5.11], [5.45, 9.48, 8.63], [0.75, 8.96, 1.66], [5.55, 4.52, 7.45], [10.04, 5.41, 1.93], [8.82, 7.98, 0.73], [6.75, 9.68, 5.9], [7.32, 5.59, 0.93], [4.29, 1.28, 10.26], [10.3, 4.19, 4.93], [6.98, 0.16, 3.66], [3.97, 0.31, 4.91], [0.38, 7.03, 4.24], [1.84, 2.44, 9.1], [9.61, 9.47, 5.54], [1.39, 9.82, 3.83], [4.93, 5.27, 2.77], [1.79, 7.95, 9.38]]}}, "density": {"method": "The volume that VASP's r²SCAN+rVV10 gave after the learned potential's quench.", "known_error": "It was 4% from the measured density (root mean square) in 45 oxide glasses and dense films.", "g_per_cm3": 2.91}, "thermal_conductivity": {"method": "Calculated by the harmonic theory of Allen and Feldman, in r²SCAN+rVV10 without spin, by our plane-wave PAW DFT code. That relaxed the cell's atoms again at its volume, to 0.003 eV/Å, and found its force constants by perturbation theory, at 500 eV and Γ. They were interpolated to 4×4×4 wavevectors, with the long-ranged forces of the Born charges. A mode's diffusivity sums its couplings to the others by the heat flux, and we gave that sum's delta function a Gaussian's standard deviation of 1.6 meV, which is four spacings of the lower half of the modes. The modes have Bose–Einstein statistics, and the structure is frozen at every temperature. Anharmonicity, the long free paths of sound waves, any electrons' heat and a film's interfaces are left out.", "known_error": "It usually reads low, and it failed its check on films. For about 55 bulk oxide glasses at room temperature, it gave a median 0.8 of the measured value, and 0.65 to 1.1 for eight in ten. About a quarter of those were measured as diffusivities, which we multiplied by our own heat capacities. For 19 oxide and nitride films the median was 0.8 too, but that range was 0.5 to 1.6, and it predicted the changes between one laboratory's films no better than assuming none. In–Zn and In–Ga–Zn oxides read 0.45 to 0.75, and no oxide of Hf or Zr could be checked. Other temperatures are nearly unchecked, and the cold values can be much lower still, as Si₃N₄'s was at 100 K.", "cautions": ["Some of these results are doubtful; see the notes after them."], "at_300_k_w_per_m_k": 1.26, "along_x_y_and_z_at_300_k_w_per_m_k": [1.35, 1.09, 1.34], "by_temperature_w_per_m_k": {"100 K": 0.51, "150 K": 0.787, "200 K": 0.993, "250 K": 1.15, "300 K": 1.26, "400 K": 1.42, "500 K": 1.51, "600 K": 1.57}, "notes_on_the_results": {"cautions": ["In this cell, halving or doubling the Gaussian changes the value at 100 K by 14%."]}}, "dielectric_response": {"method": "Perturbation theory in r²SCAN+rVV10 by our DFT code, on a shifted 2×2×2 mesh, with the ions' part from the harmonic modes at Γ. One soft mode can dominate that part in a cell.", "known_error": "These weren't themselves checked against measurements. In 356 oxide cells both constants were a median 2% above those of a method in VASP, whose static constant erred by about 25% against measured oxides. That one was 1.6 to 1.8 times too high for five of nine films with much La or Zr, and only 0.4 to 0.6 of the four highest measured constants, those of Nb₂O₅, SrTa₂O₆, LaLuO₃ and a bismuth borate.", "electronic_dielectric_constant": 3.25, "static_dielectric_constant": 7.51, "mean_born_charges_e": {"Mg": 2.14, "N": -2.25, "O": -1.89, "Si": 3.24}}, "run_times": ["r²SCAN+rVV10 relaxation, perturbation theory with a field and Allen–Feldman sums in our DFT code (102 atoms): 337 s on 16 vCPUs (AMD EPYC)."]}